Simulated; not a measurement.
{"formula": "Ba3ThSe7", "space_group": "Imm2", "property": "piezoelectric response", "method": {"name": "r²SCAN+rVV10, from the Berry phases and stresses of strained cells, the Born charges and the vibrations at Γ, at 0 K, with the response to a field in r²SCAN", "program": "dft", "known_error": "In our tests of r²SCAN on three crystals like wurtzite, d₃₃ was 2 to 20% from the measured one, and a soft crystal's coefficients, or those whose electrons' and atoms' parts largely cancel, can be much further off."}, "notes": ["The coefficients are the independent ones of one domain, in Voigt's notation, with x along a and y in the plane of a and b. e is for a held strain, and d for a free crystal. Both change sign in the inverted crystal.", "The values leave out spin–orbit coupling.", "The remaining notes are on the crystal's structure and ground state.", "The gap in r²SCAN+rVV10 is typically 20 to 30% too narrow, by our tests."], "structure": {"cell": {"a": 5.825, "b": 12.484, "c": 9.534}, "sites": [["Ba", "2a", 0, 0, 0], ["Ba", "4d", 0, 0.2605, 0.2917], ["Th", "2b", 0, 0.5, 0.9072], ["Se", "2a", 0, 0, 0.3493], ["Se", "4c", 0.2955, 0, 0.699], ["Se", "4d", 0, 0.2664, 0.9479], ["Se", "4d", 0, 0.4046, 0.6113]], "relaxed_in": "r²SCAN+rVV10", "starting_structure": "a calculated one from the Materials Project"}, "values": {"largest_longitudinal_e_C_per_m2": 0.32, "largest_longitudinal_d_pC_per_N": 7.9, "largest_shear_d_pC_per_N": 17.9, "size_of_hydrostatic_d_pC_per_N": 0.8, "largest_longitudinal_g_mV_m_per_N": 73.3, "largest_thickness_coupling_k2_percent": 1.3, "largest_shear_thickness_coupling_k2_percent": 5.5, "largest_clamped_film_e31f_C_per_m2": 0.44, "largest_harvesting_figure_GPa": 1.8, "e_C_per_m2": {"e15": 0.34, "e24": 0.18, "e31": 0.21, "e32": 0.05, "e33": -0.14}, "d_pC_per_N": {"d15": 17.9, "d24": 8.6, "d31": 4.5, "d32": 0.8, "d33": -4.5}, "elastic_constants_GPa": {"C11": 80.9, "C12": 18.7, "C13": 36.8, "C22": 84.4, "C23": 23.4, "C33": 73.0, "C44": 20.9, "C55": 19.1, "C66": 16.3}}, "ground_state": {"method": "r²SCAN+rVV10", "program": "dft", "energy_above_hull_meV_per_atom": 0, "magnetic_order": "none"}, "notes_on_the_results": {"notes": ["The longitudinal e is largest in size along (x, y, z) = (0.84, 0.00, 0.54), at +0.32 C/m². Of that, −0.03 comes from the electrons with the atoms held, and +0.35 from the atoms' shifts, to which the vibration at 121 cm⁻¹ (66% Se and 33% Ba, by kinetic energy) gives +0.22.", "A plate's most nearly longitudinal thickness vibration has a coupling k² of up to 1.3%, with the plate's normal along (x, y, z) = (0.83, 0.00, 0.56). Along it, the static permittivity with the cell held is 11.6, and the stiffness against stretching is 78 GPa. A shear thickness vibration's k² is up to 5.5%, with the normal along a. Its motion is along (x, y, z) = (0.00, 0.00, 1.00), with an e of 0.34 C/m² in size and a stiffness at zero field of 19.1 GPa. The static permittivity along that normal is 12.0.", "In a film that its substrate holds in the plane, the transverse coefficient e₃₁,f, which is the charge on its faces for a stretch in the plane, is up to 0.44 C/m² in size, with the film's normal along (x, y, z) = (0.85, 0.00, 0.53). With that normal, e₃₁,f is −0.44 C/m² for a stretch along (x, y, z) = (−0.53, 0.00, 0.85), against −0.06 for one across that. Of the −0.44, +0.03 comes from the electrons with the atoms held, and −0.47 from the atoms' shifts, to which the vibration at 121 cm⁻¹ (66% Se and 33% Ba, by kinetic energy) gives −0.33. The harvesting figure e₃₁,f²/ε is up to 1.8 GPa, with the normal along (x, y, z) = (0.84, 0.00, 0.54), where the film's relative permittivity is 11.8.", "In size, the largest longitudinal d is 7.9 pC/N, along (x, y, z) = (0.85, 0.00, 0.53). The largest voltage coefficient g of a plate with electrodes on its faces, which is d over the free crystal's permittivity, both along its normal, is 73.3 mV m/N, along (x, y, z) = (0.84, 0.00, 0.54). The largest shear coefficient of any cut is 17.9 pC/N in size, with the field along a, and the shear in a plane that contains the field. The hydrostatic coefficient, which is the polarisation that an equal pressure on all sides gives, is 0.8 pC/N in size. For a field along the polar axis, in whichever sense gives the larger result, the least of the three principal strain coefficients is −4.5 pC/N."]}, "run_times": {"this_property": ["r²SCAN+rVV10 finite-difference Γ-point phonons with their ground state (11 atoms, 72 k-points): 4.2 min on 16 vCPUs (Intel Xeon).", "r²SCAN DFPT permittivity and Born charges with their ground state (11 atoms, 72 k-points, further k-points of its own for the field's response): 35 s on 16 vCPUs (AMD EPYC).", "r²SCAN+rVV10 single point with Berry-phase polarisation, 7 runs (11 atoms, 6×6×6 k-mesh): 12 to 30 s each on 16 vCPUs, summing to 2.8 min.", "Together these used 2.0 vCPU-hours."]}}